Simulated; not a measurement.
{"formula": "BaPdO3", "space_group": "C2/m", "property": "relaxed structure and formation energy", "method": {"name": "r²SCAN", "program": "dft", "known_error": "On oxides and halides in our tests, it missed measured formation enthalpies by 0.07 eV per atom and volumes by 1% on average. Its competing phases and elements may have used any of our builds. Put on one zero, their energies agreed within 0.13 meV per atom in nine of ten, but about one magnetic run in fifty ended in another state."}, "notes": ["A learned potential took the relaxation's first steps, and DFT finished it. No distortion of lower symmetry was looked for, except any that an order of spins or orbitals brings, so the crystal may be unstable against one.", "The hull is built from a list of measured and predicted phases of these elements, in the same method. Most of those were relaxed by a learned potential and then loosely by DFT, which in a few left the potential's cell as it was.", "In our tests the cohesive energies of 22 transition metals missed by 0.4 eV per atom on average, and a compound carries its elements' errors in proportion.", "A label such as Pd1 counts that element's sites, in the structure's order.", "The formation energy is relative to bcc Ba, fcc Pd (ferromagnetic in r²SCAN, unlike the real metal; the moments lower that metal by about 10 meV per Pd atom) and O₂ molecules.", "In our tests on compounds of Rh, Ir, Pd, Pt or Au with oxygen or a halogen, the gap in r²SCAN was typically 30 to 50% narrower than HSE06's, which may itself be too wide."], "values": {"formation_energy_eV_per_atom": -1.648, "energy_above_hull_meV_per_atom": 16, "cohesive_energy_eV_per_atom": 4.58, "band_gap_eV": 1.83, "gap_is_direct": false, "least_direct_gap_eV": 2.05, "density_g_per_cm3": 6.49, "volume_Å3_per_atom": 14.94, "magnetic_order": "none", "dimensions_of_bonding": 3, "is_polar": false, "nearest_neighbours_Å": {"Pd–O": 2.01, "Ba–O": 2.76}, "neighbours": {"Ba": "11 O (9 at 2.76 to 2.90 and 2 at 3.51 Å) and 3 Pd (1 at 3.37 and 2 at 3.44 Å) [1 more O at 3.64 Å]", "Pd1": "6 O (2 at 2.01 and 4 at 2.02 Å) [PdO₆ octahedron, angles 81 to 99°]", "Pd2": "6 O (4 at 2.01 and 2 at 2.02 Å) [PdO₆ octahedron, angles 81 to 99°]", "O1": "2 Pd at 2.01 and 2.02 Å (83° apart) and 3 Ba (1 at 2.76 and 2 at 2.88 Å)", "O2": "2 Pd at 2.01 and 2.02 Å (82° apart) and 4 Ba (3 at 2.88 to 2.90 and 1 at 3.51 Å)"}, "shortest_distances_of_other_pairs_Å": {"Pd–Pd": 2.66, "Ba–Ba": 3.84}, "lowest_mixture_of_other_formulas": [{"formula": "Ba6Pd5O15", "space_group": "C2", "share_of_atoms": 0.847, "formation_energy_eV_per_atom": -1.802, "structure_is_by_analogy": true}, {"formula": "BaPd8O16", "space_group": "P2/c", "share_of_atoms": 0.116, "formation_energy_eV_per_atom": -0.733, "structure_is_by_analogy": true}, {"formula": "O2", "space_group": "C2/m", "share_of_atoms": 0.037, "formation_energy_eV_per_atom": -0.028, "structure_is_from": "the Materials Project"}], "energy_above_that_mixture_meV_per_atom": -36}, "structure": {"cell": {"a": 10.012, "b": 5.702, "c": 5.316, "beta": 100.14}, "sites": [["Ba", "4i", 0.3321, 0, 0.2619], ["Pd", "2a", 0, 0, 0], ["Pd", "2c", 0, 0, 0.5], ["O", "4i", 0.1537, 0, 0.8029], ["O", "8j", 0.0774, 0.2297, 0.2778]], "relaxed_in": "r²SCAN", "before_relaxation": {"source": "a calculated one from the Open Quantum Materials Database", "space_group": "C2/m", "cell": {"a": 9.932, "b": 5.685, "c": 5.357, "beta": 98.76}, "sites": [["Ba", "4i", 0.3325, 0, 0.2579], ["Pd", "2a", 0, 0, 0], ["Pd", "2c", 0, 0, 0.5], ["O", "4i", 0.157, 0, 0.7968], ["O", "8j", 0.0789, 0.2344, 0.2743]]}}, "notes_on_the_results": {"notes": ["Through its 11 O, Ba shares faces with 4 Ba and 5 Pd, edges with 4 Ba and 1 Pd, and corners with 6 Ba and 5 Pd. Through its 6 O, Pd1 shares faces with 6 Ba and 2 Pd, and corners with 4 Ba. Through its 6 O, Pd2 shares faces with 4 Ba and 2 Pd, edges with 2 Ba, and corners with 6 Ba.", "The crystal lies 16 meV per atom above another structure of this formula, one built by analogy with a form of BaMnO₃, in space group P6_3cm. That structure has a formation energy of −1.664 eV per atom and 15.1 Å³ per atom, and is listed with 30 atoms in its primitive cell. On its own mesh of k-points, that structure's gap is 1.9 eV in r²SCAN.", "No moments survive from a start with parallel spins.", "The band gap is indirect, from the zone-boundary point k = (0.5, 0.5, 0) to a point near k = (0.29, 0.52, 0.41). The least direct gap lies at the zone-boundary point k = (0.5, 0.5, 0). Here k is in the reciprocal axes of the conventional cell."]}, "run_times": {"relaxation_and_ground_state": ["The learned potential PET-MAD, first guess at the structure, which DFT may not use (10 atoms): 14 s on 4 vCPUs (AMD EPYC).", "r²SCAN single point, 2 runs (10 atoms): 14 s (72 k-points, spin-polarised) and 16 s (300 k-points) on 4 vCPUs (AMD EPYC).", "r²SCAN relaxation (10 atoms, 72 k-points, 6 steps): 13 s on 4 vCPUs (AMD EPYC).", "r²SCAN single point with band energies, 3 runs (10 atoms, 72 k-points): from 7 s (bands at 10 k-points) to 15 s (bands at 56 k-points) on 4 vCPUs (AMD EPYC), summing to 37 s.", "Together these used 6.3 vCPU-minutes."]}}